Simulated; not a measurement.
{"title": "First ligand exchange, on amorphous Ta₂O₅ with 4.7 OH per nm²: Hf(NMe₂)₄ binds at O–H and loses NMe₂ as HNMe₂", "sort": "first ligand exchange", "process": "Steps of this sort occur in a precursor's half-cycle of atomic layer deposition. These molecules and this surface are one of many combinations that were calculated for comparison, and need not be a working process.", "equation": "O–H* + Hf(NMe₂)₄ → O–Hf(NMe₂)₃* + HNMe₂", "notation": "A star marks what is bound to the surface. NMe₂ is dimethylamido.", "surface": "amorphous Ta₂O₅ with 4.7 OH per nm²", "molecules": ["Hf(NMe₂)₄, tetrakis(dimethylamido)hafnium (TDMAH)", "HNMe₂, dimethylamine"], "series": [{"series": "on several surfaces: Hf(NMe₂)₄ binds at X–H and loses NMe₂ as HNMe₂", "what_changes": "the surface", "here": "amorphous Ta₂O₅ with 4.7 OH per nm²"}, {"series": "on amorphous Ta₂O₅ with 4.7 OH per nm²: M(NMe₂)₄ binds at O–H and loses NMe₂ as HNMe₂", "what_changes": "the central atom M", "here": "Hf"}, {"series": "on amorphous Ta₂O₅ with 4.7 OH per nm²: HfL₄ binds at O–H and loses L as HL", "what_changes": "the ligand L", "here": "NMe₂"}, {"series": "on amorphous Ta₂O₅ with 4.7 OH per nm²: a precursor of Hf binds at O–H and loses NMe₂ as HNMe₂", "what_changes": "the rest of the precursor", "here": "Hf(NMe₂)₄"}, {"series": "on amorphous Ta₂O₅ with 4.7 OH per nm²: Hf(NMe₂)₄ loses one NMe₂ after another, the first as it arrives from the gas", "what_changes": "the number of ligands already lost", "here": 0}], "method": {"slab": "The slab was cut from a glass that the learned potential PET-MAD-S 1.6 quenched from the melt, and that r²SCAN+rVV10 relaxed to zero stress. Its lower part is held, and carries three split water molecules. That potential placed the water, and annealed the slab, and r²SCAN+rVV10 then chose among several forms. This is one patch of 1.3 nm² of one glass, whose sites differ from each other and from other patches'. For this record DFT relaxed all but the 49 held atoms of the slab's 102 (Ta₂₄H₁₂O₆₆), in a periodic cell of 11.13 by 11.42 Å at 92° (1.27 nm²) that is 32.5 Å high. Any DFT that went into making the slab beforehand, as for its lattice constants, was done in our DFT code, another plane-wave PAW code.", "dft": "Plane-wave PAW DFT in VASP 6.6.1, with a cutoff of 500 eV, the Γ point alone, Gaussian smearing of 0.01 eV and a dipole correction. Each gas is one molecule in a box, at the same cutoff. The PAW datasets are VASP's C_GW_new, H_GW, Hf_sv_GW, N_GW_new, O_GW_new and Ta_sv_GW, whose projectors are applied in real space on slabs. Structures were converged on r²SCAN+rVV10's own forces, to 0.03 eV/Å unless a doubt says otherwise, by our optimiser, in which a learned potential only chooses the next point. Each energy is then a single point from a fresh start, with its total moment held at a whole number. Where a closed shell on a slab had orbitals that polarise easily, or a narrow gap, a start with opposed moments was tried too, and a triplet if that won, if the gap was narrow or, in r²SCAN+rVV10, if one atom had filled and empty levels close together. A molecule with a small gap was tried at other total moments. Other methods began from r²SCAN+rVV10's moments, and on a slab kept an open shell's total. The lowest state is given, and that search can miss a lower one. The values in HSE06-D3(BJ), rev-vdW-DF2 and RPBE are such single points on r²SCAN+rVV10's structures, and not those methods' own minima or saddles. RPBE has no dispersion term, so can put a state that dispersion binds, as it does a large adsorbed molecule, far too high. Short launches in RPBE start each run, seed its spins, and print the charges of r²SCAN+rVV10's orbitals, which they then hold still. Their energies and forces, of which VASP can warn, aren't used.", "search": "Paths were searched with the potential PET-MAD (PET-MAD-S 1.6, learned from r²SCAN without spin), with D3(BJ) added. From 32 choices of reacting atoms it relaxed 210 poses with the bonds half made, tried to climb from 33 of them to saddles, and drove the bonds from 20 other starts, and found 34 paths, repeats included. The choices were of these sorts: at an OH bonded to one Ta, with that group's own hydrogen; at an OH bonded to two Ta, with that group's own hydrogen; at an OH bonded to one Ta, with the proton of a neighbour, an OH bonded to one Ta; at an OH bonded to one Ta, with the proton of a neighbour, an OH bonded to two Ta; at an OH bonded to two Ta, with the proton of a neighbour, an OH bonded to one Ta; at an OH bonded to two Ta, with that group's own hydrogen, from a start that also touches an O atom bonded to two Ta; at an OH bonded to two Ta, with that group's own hydrogen, from a start that also touches an OH bonded to one Ta; at an OH bonded to one Ta, with that group's own hydrogen, from a start that also touches an OH bonded to two Ta; and 1 more. A second learned potential made 186 further searches for saddles and relaxed 200 poses of the adsorbed gas. The path that is given began as the second potential's proposal. 3 of the lowest paths were then tried in DFT. The record gives one that runs downhill from the gas if there is one, and otherwise the lowest, preferring those without side reactions. Each saddle has a negative curvature in DFT, and was followed down on both sides. A lower path, or another reaction altogether, may exist. Any barrier between the gas and the path's start wasn't searched for in DFT.", "zero_point_terms": "They are harmonic, from the vibrations of 19 atoms at and around the reacting bonds, with all the others held. Each is for r²SCAN+rVV10's own states, and needn't suit a method whose value is between others. None is given for a value whose free molecule isn't wholly among those atoms. DFT's are from central differences of 0.03 Å, which soften the turning of an X–H, so that a free H₂'s or HF's reads up to about 200i cm⁻¹. "}, "known_errors": ["This sort of step missed our check against measurements. Against 4 measured apparent activation energies, of silanes with silica's OH and of water with Al–CH₃, with zero-point terms added, r²SCAN+rVV10 was off by 0.27 eV on average (31% of their mean size), and too low in 2. On the same structures the error was 0.26 eV (30%) in HSE06-D3(BJ), 0.28 eV (33%) in rev-vdW-DF2, 0.48 eV (56%) in RPBE. Of 5 differences over 0.3 eV between those cases, r²SCAN+rVV10 had the right sign in 3, and was off by 0.45 eV (55%) on average. One reference was measured in supercritical CO₂, and one is our slope through two measured rates. No barrier of a metal precursor, or on a nitride, was checked. As a rough test of energies, one molecule's ligand exchanges in r²SCAN+rVV10 released this share of a whole cycle's measured heat, which includes the film's condensation: 72% for Al₂O₃. These checks, and any counts of repeated searches, are from calculations in our DFT code, another code. On our DFT code's structures for 81 cases, VASP's barriers and energies differed from that code's by a mean 0.016 eV in r²SCAN+rVV10 (1.4% of their mean size), by 0.009 eV or less in HSE06-D3(BJ) and RPBE (under 1%), and by 0.031 eV in rev-vdW-DF2 (3%). In the 38 quickest of 64 cases that were repeated whole, r²SCAN+rVV10's values differed by a median 0.013 eV (1%). But three of those searches ended with another path or site, and had values up to fourfold, or 1.5 eV, apart.", "In 97 random steps of this kind, searched with one potential, a second search with twice the tries found a path more than 0.1 eV lower, or one with no barrier, in 16, where barriers averaged 0.9 eV. Three slower ones hadn't ended, and neither search can find a mechanism that wasn't among its routes.", "In our DFT code, a finer k-mesh moved barriers and reaction energies by under 0.01 eV on average (under 1%), and by 0.17 eV at most.", "Energies are electronic ones, extrapolated to no smearing, with no zero-point, thermal or entropy terms and no spin–orbit coupling. They hold for this slab and coverage, and the slab's size wasn't varied for this case."], "doubts": ["Some of these results are doubtful; see the notes after them."], "reacting_bonds": {"site_and_mechanism": "at an OH bonded to one Ta, with the proton of a neighbour, an OH bonded to one Ta", "bonds_to_form": ["H98–N114", "Hf103–O100"], "bonds_to_break": ["O97–H98"], "bonds_free_to_break_or_stay": ["Hf103–N114"]}, "outcome": "One saddle was found on the path. The path's largest rise is from the path's end to the products apart.", "values": [{"quantity": "barrier", "definition": "The energy of the saddle less that of the adsorbed complex. The path itself starts 0.06 eV above the latter, and no barrier between those two was calculated. In rev-vdW-DF2 and RPBE, another of the path's saddles or minima gives a larger value, which is the one given.", "eV": {"r²SCAN+rVV10": 0.09, "HSE06-D3(BJ)": 0.15, "rev-vdW-DF2": 0.03, "RPBE": 0.12}, "agreement": "The slab's 3 methods with dispersion span 0.12 eV.", "zero_point_term_to_add_eV": {"r²SCAN+rVV10": -0.04}}, {"quantity": "saddle's energy from the gas", "definition": "The energy of the saddle less that of the reactants apart. It's negative where the saddle lies below the gas's level.", "eV": {"r²SCAN+rVV10": -1.65, "HSE06-D3(BJ)": -1.62, "rev-vdW-DF2": -1.42, "RPBE": 0.48}, "agreement": "The slab's 3 methods with dispersion agree on the sign, and span 0.23 eV, or 14% of r²SCAN+rVV10's value. RPBE, without dispersion, has the opposite sign to r²SCAN+rVV10."}, {"quantity": "reverse barrier", "definition": "The energy of the saddle less that of the path's end.", "eV": {"r²SCAN+rVV10": 0.53, "HSE06-D3(BJ)": 0.54, "rev-vdW-DF2": 0.51, "RPBE": 0.47}, "agreement": "The slab's 3 methods with dispersion span 0.03 eV, or 6% of r²SCAN+rVV10's value.", "zero_point_term_to_add_eV": {"r²SCAN+rVV10": -0.14}}, {"quantity": "largest rise", "definition": "Each method's own largest rise from one state to a later one, between the reactants and the products, among the states that it calculated. In r²SCAN+rVV10 it's from the path's end to the products apart.", "eV": {"r²SCAN+rVV10": 0.42, "HSE06-D3(BJ)": 0.32, "rev-vdW-DF2": 0.37, "RPBE": 1.65}, "agreement": "The slab's 3 methods with dispersion span 0.10 eV, or 24% of r²SCAN+rVV10's value.", "zero_point_term_to_add_eV": {"r²SCAN+rVV10": -0.09}}, {"quantity": "adsorption energy"}, {"quantity": "reaction energy", "definition": "The energy of the products apart less that of the reactants apart. It's negative where the step releases energy. The surface after was relaxed from this path's end, and may not be in its lowest form.", "eV": {"r²SCAN+rVV10": -1.76, "HSE06-D3(BJ)": -1.85, "rev-vdW-DF2": -1.56, "RPBE": -0.54}, "agreement": "The slab's 3 methods with dispersion agree on the sign, and span 0.29 eV, or 16% of r²SCAN+rVV10's value. RPBE, without dispersion, has the same sign as r²SCAN+rVV10."}, {"quantity": "reaction energy to the lowest product found", "definition": "The same equation's energy, to the lowest product found, which DFT relaxed from a like state that this or another case had reached on the same face. This case's series take this value. In it O97 is bonded to H101 and Ta76; O100 is bonded to Ta83 and Hf103; H101 is bonded to O97; Hf103 is bonded to N132, O100, N123, O70 and N105. It's the lower of the two in r²SCAN+rVV10, but in RPBE the product of the plain reaction energy lies lower.", "eV": {"r²SCAN+rVV10": -2.79, "HSE06-D3(BJ)": -2.8, "rev-vdW-DF2": -2.44, "RPBE": -0.45}, "agreement": "The slab's 3 methods with dispersion agree on the sign, and span 0.36 eV, or 13% of r²SCAN+rVV10's value. RPBE, without dispersion, has the same sign as r²SCAN+rVV10."}, {"quantity": "reaction energy before anything leaves", "definition": "The energy of the path's end less that of the reactants apart.", "eV": {"r²SCAN+rVV10": -2.18, "HSE06-D3(BJ)": -2.16, "rev-vdW-DF2": -1.93, "RPBE": 0.01}, "agreement": "The slab's 3 methods with dispersion agree on the sign, and span 0.25 eV, or 11% of r²SCAN+rVV10's value."}, {"quantity": "desorption energy of what leaves", "definition": "The energy of the products apart less that of the path's end. It includes the surface's relaxation afterwards, and no barrier to it was searched for.", "eV": {"r²SCAN+rVV10": 0.42, "HSE06-D3(BJ)": 0.32, "rev-vdW-DF2": 0.37, "RPBE": -0.55}, "agreement": "The slab's 3 methods with dispersion agree on the sign, and span 0.10 eV, or 24% of r²SCAN+rVV10's value. RPBE, without dispersion, has the opposite sign to r²SCAN+rVV10.", "zero_point_term_to_add_eV": {"r²SCAN+rVV10": -0.09}}], "notes": ["In the potential, 2 of the 34 paths that were found reached the product with no saddle.", "No rate is given, since the barrier or the vibrations that were calculated don't support one.", "HSE06-D3(BJ)'s exact exchange is on VASP's coarser grid (PRECFOCK = Fast). "], "states": {"about": "All of these are r²SCAN+rVV10's, unless a key names another method. An atom's number is its place in the cell, and a bonded neighbour is any atom within about 1.3 times the sum of the covalent radii, which at a saddle can be a mere contact. Energies count from the surface before the step, with any arriving gas far away. An imaginary wavenumber is from DFT's curvature along a direction that the optimiser's model gave, so its size is roughly a lower limit. Stiff vibrations are the harmonic ones above 1300 cm⁻¹, of the atoms around the reacting bonds alone. A slab's gap and edges are those of the whole thin slab at its k-points, surface states and underside included, so they aren't the material's own. Where a molecule has no bound empty level, its LUMO is a state of its box. The dipole is the whole cell's, and is positive where its positive end is on top. Bader's charges are from VASP's smooth valence density, in basins that critic2 found, and in tests lay up to 0.23 e from those of our DFT code (about 6% of Si's, and 10% of H's). ", "in_order": [{"state": "the surface before the step", "is": "a minimum", "lengths_Å": {"O97–H98": 0.96}, "stiff_vibrations_per_cm": [3480, 3813], "bonded_neighbours_Å": {"O97": "H98 0.96, Ta76 1.98", "H98": "O97 0.96", "O100": "H101 0.98, Ta83 1.90"}, "bader_charges_e": {"O97": -1.25, "H98": 0.63, "O100": -1.24}, "gap_eV": {"r²SCAN+rVV10": 3.73, "HSE06-D3(BJ)": 4.8}, "band_edges_from_the_vacuum_eV": {"r²SCAN+rVV10": {"highest_filled": -6.64, "lowest_empty": -2.91}, "HSE06-D3(BJ)": {"highest_filled": -7.42, "lowest_empty": -2.61}}, "dipole_e_Å": 0.36}, {"state": "the arriving gas", "is": "a molecule of HfC₈H₂₄N₄", "lengths_Å": {"Hf103–N114": 2.03}, "bonded_neighbours_Å": {"Hf103": "N114 2.03, N132 2.03, N123 2.04, N105 2.04", "N114": "C113 1.44, C115 1.45, Hf103 2.03"}, "bader_charges_e": {"Hf103": 2.32, "N114": -1.31}, "homo_lumo_gap_eV": {"r²SCAN+rVV10": 4.39, "HSE06-D3(BJ)": 4.76}}, {"state": "the adsorbed complex", "is": "a minimum off the path, the lowest that was found with the gas whole, which may lie at another site", "energy_eV": -1.75, "lengths_Å": {"Hf103–N114": 2.06, "N123–Ta60": 2.35, "Hf103–O70": 2.55}, "bonded_neighbours_Å": {"Ta60": "O50 1.91, O78 1.93, O53 1.95, O69 1.98, O70 2.05, N123 2.35", "O70": "Ta83 1.94, Ta60 2.05, Hf103 2.55", "Hf103": "N132 1.98, N114 2.06, N105 2.13, N123 2.20, O70 2.55, C131 2.75", "N114": "C115 1.45, C113 1.45, Hf103 2.06", "N123": "C124 1.48, C122 1.49, Hf103 2.20, Ta60 2.35"}, "bader_charges_e": {"Ta60": 2.94, "O70": -1.26, "Hf103": 2.35, "N114": -1.26, "N123": -1.29, "sum over the atoms from the gas": 0.24}, "gap_eV": {"r²SCAN+rVV10": 2.22, "HSE06-D3(BJ)": 3.1}, "dipole_e_Å": 0.61, "other_bonds_since_the_reactants": "Ta60–N123 and O70–Hf103 formed"}, {"state": "the path's start", "is": "a minimum", "energy_eV": -1.68, "lengths_Å": {"H98–N114": 2.17, "Hf103–O100": 2.21, "O97–H98": 0.97, "Hf103–N114": 2.19}, "bonded_neighbours_Å": {"O97": "H98 0.97, Ta76 1.91", "H98": "O97 0.97", "O100": "H101 0.99, Ta83 2.02, Hf103 2.21", "Hf103": "N123 2.05, N105 2.06, N132 2.09, N114 2.19, O100 2.21", "N114": "C113 1.46, C115 1.46, Hf103 2.19"}, "bader_charges_e": {"O97": -1.23, "H98": 0.66, "O100": -1.33, "Hf103": 2.41, "N114": -1.28, "sum over the atoms from the gas": 0.13}, "gap_eV": {"r²SCAN+rVV10": 1.96, "HSE06-D3(BJ)": 2.84}, "dipole_e_Å": 0.48}, {"state": "the saddle", "is": "a saddle", "energy_eV": -1.65, "lengths_Å": {"H98–N114": 1.57, "Hf103–O100": 2.18, "O97–H98": 1.07, "Hf103–N114": 2.23}, "angles_deg": {"O97–H98–N114": 171, "Hf103–N114–H98": 123, "N114–Hf103–O100": 73}, "bonded_neighbours_Å": {"O97": "H98 1.07, Ta76 1.87", "H98": "O97 1.07", "O100": "H101 0.97, Ta83 2.06, Hf103 2.18", "Hf103": "N105 2.06, N123 2.06, N132 2.09, N114 2.23, O100 2.18", "N114": "C113 1.46, C115 1.47, Hf103 2.23"}, "bader_charges_e": {"O97": -1.2, "H98": 0.63, "O100": -1.32, "Hf103": 2.41, "N114": -1.26}, "gap_eV": {"r²SCAN+rVV10": 1.98, "HSE06-D3(BJ)": 2.86}, "dipole_e_Å": 0.46}, {"state": "the path's end", "is": "a minimum", "energy_eV": -2.18, "lengths_Å": {"H98–N114": 1.04, "Hf103–O100": 2.14, "O97–H98": 1.84, "Hf103–N114": 2.36}, "bonded_neighbours_Å": {"O97": "Ta76 1.80", "H98": "N114 1.04", "O100": "H101 1.01, Ta83 2.11, Hf103 2.14", "Hf103": "N105 2.04, N132 2.06, N123 2.07, N114 2.36, O100 2.14", "N114": "H98 1.04, C113 1.47, C115 1.48, Hf103 2.36"}, "bader_charges_e": {"O97": -1.1, "H98": 0.52, "O100": -1.35, "Hf103": 2.42, "N114": -1.24}, "gap_eV": {"r²SCAN+rVV10": 2.61, "HSE06-D3(BJ)": 3.53}, "dipole_e_Å": 0.89}, {"state": "the surface after the step", "is": "a minimum", "lengths_Å": {"Hf103–O100": 1.97}, "stiff_vibrations_per_cm": [3663], "bonded_neighbours_Å": {"O97": "H101 0.97, Ta76 1.91", "O100": "Ta83 1.94, Hf103 1.97", "Hf103": "O100 1.97, N123 2.02, N105 2.04, N132 2.07"}, "bader_charges_e": {"O97": -1.21, "O100": -1.22, "Hf103": 2.39}, "gap_eV": {"r²SCAN+rVV10": 2.32, "HSE06-D3(BJ)": 3.23}, "band_edges_from_the_vacuum_eV": {"r²SCAN+rVV10": {"highest_filled": -4.83, "lowest_empty": -2.51}, "HSE06-D3(BJ)": {"highest_filled": -5.45, "lowest_empty": -2.23}}, "dipole_e_Å": 0.64, "other_bonds_since_the_reactants": "O97–H101 formed, and O100–H101 parted"}, {"state": "the leaving gas", "is": "a molecule of C₂H₇N", "lengths_Å": {"H98–N114": 1.01}, "bonded_neighbours_Å": {"H98": "N114 1.01", "N114": "H98 1.01, C115 1.45, C113 1.45"}, "bader_charges_e": {"H98": 0.4, "N114": -1.14}, "homo_lumo_gap_eV": {"r²SCAN+rVV10": 5.13, "HSE06-D3(BJ)": 5.61}}]}, "structures": {"about": "Positions in Å of the reacting groups and the atoms that hold them, with the vacuum along +z. The slab is periodic in its plane, so two bonded atoms may be printed a cell apart. The minima and saddles are r²SCAN+rVV10's.", "the path's start": "Ta76 1.72 5.78 14.12; Ta83 4.08 8.58 15.02; O97 2.28 5.11 15.82; H98 2.64 5.42 16.67; O100 3.54 8.12 16.91; H101 3.17 7.21 17.06; Hf103 4.26 8.06 19.00; C104 6.70 6.70 18.09; N105 6.24 8.04 18.46; C106 7.35 8.81 18.98; H107 7.45 6.74 17.30; H108 7.15 6.17 18.95; H109 5.86 6.09 17.72; H110 7.75 8.38 19.91; H111 7.05 9.85 19.18; H112 8.19 8.82 18.27; C113 3.30 5.06 19.21; N114 2.96 6.34 18.61; C115 1.54 6.62 18.77; H116 2.75 4.23 18.74; H117 4.37 4.84 19.10; H118 3.07 5.03 20.29; H119 1.29 7.60 18.36; H120 1.22 6.60 19.83; H121 0.91 5.88 18.23; C122 5.62 7.08 21.73; N123 4.51 7.61 20.99; C124 3.33 7.73 21.82; H125 6.50 6.97 21.08; H126 5.40 6.09 22.16; H127 5.91 7.74 22.57; H128 2.48 8.15 21.26; H129 3.01 6.75 22.22; H130 3.50 8.39 22.68; C131 3.90 10.79 20.46; N132 3.69 10.06 19.21; C133 2.63 10.71 18.44; H134 4.69 10.32 21.06; H135 4.18 11.83 20.27; H136 2.98 10.81 21.07; H137 2.45 10.19 17.50; H138 1.68 10.74 19.01; H139 2.90 11.75 18.21", "the saddle": "Ta76 1.74 5.78 14.15; Ta83 4.09 8.58 14.97; O97 2.34 5.25 15.84; H98 2.68 5.48 16.82; O100 3.36 8.03 16.81; H101 2.84 7.22 16.67; Hf103 4.11 7.75 18.84; C104 6.73 6.61 18.04; N105 6.13 7.86 18.45; C106 7.10 8.69 19.14; H107 7.51 6.76 17.28; H108 7.19 6.08 18.88; H109 5.98 5.94 17.59; H110 7.48 8.19 20.06; H111 6.69 9.66 19.42; H112 7.99 8.86 18.51; C113 3.40 4.66 18.90; N114 2.95 5.92 18.31; C115 1.57 6.17 18.71; H116 2.82 3.81 18.51; H117 4.45 4.47 18.65; H118 3.31 4.66 19.99; H119 1.23 7.15 18.34; H120 1.43 6.15 19.80; H121 0.88 5.43 18.27; C122 5.23 6.51 21.49; N123 4.17 7.24 20.83; C124 3.05 7.45 21.73; H125 6.06 6.33 20.80; H126 4.89 5.53 21.86; H127 5.63 7.06 22.36; H128 2.26 8.02 21.24; H129 2.62 6.50 22.09; H130 3.36 8.02 22.63; C131 3.80 10.40 20.43; N132 3.54 9.74 19.15; C133 2.49 10.46 18.44; H134 4.57 9.87 20.99; H135 4.14 11.44 20.27; H136 2.90 10.45 21.05; H137 2.29 10.02 17.47; H138 1.55 10.47 19.02; H139 2.77 11.52 18.28", "the path's end": "Ta76 1.74 5.75 14.19; Ta83 4.07 8.54 14.94; O97 2.42 5.42 15.83; H98 3.28 5.34 17.45; O100 3.40 7.72 16.77; H101 2.95 6.88 16.46; Hf103 4.20 7.74 18.75; C104 6.84 6.69 18.06; N105 6.22 7.94 18.49; C106 7.17 8.78 19.18; H107 7.62 6.87 17.31; H108 7.31 6.16 18.90; H109 6.11 6.02 17.60; H110 7.53 8.31 20.11; H111 6.73 9.75 19.44; H112 8.06 8.97 18.56; C113 3.96 4.47 19.17; N114 3.31 5.58 18.46; C115 1.88 5.66 18.83; H116 3.47 3.51 18.94; H117 5.01 4.40 18.88; H118 3.90 4.65 20.25; H119 1.40 6.47 18.27; H120 1.79 5.84 19.90; H121 1.35 4.74 18.57; C122 5.27 6.73 21.51; N123 4.17 7.30 20.77; C124 3.03 7.49 21.63; H125 6.14 6.54 20.87; H126 5.01 5.77 21.99; H127 5.61 7.40 22.33; H128 2.20 7.96 21.08; H129 2.66 6.54 22.05; H130 3.27 8.14 22.48; C131 3.71 10.39 20.29; N132 3.50 9.66 19.05; C133 2.49 10.35 18.25; H134 4.47 9.90 20.91; H135 4.04 11.42 20.10; H136 2.78 10.45 20.88; H137 2.26 9.80 17.34; H138 1.56 10.48 18.83; H139 2.83 11.36 17.96"}, "notes_on_the_results": {"doubts": ["By the surface after the step, O100–H101 parted too. The equation doesn't show that, and the energies include it.", "Another proposed path, which might be lower, came to nothing in DFT. The path has a hump, at which no saddle was found.", "One of the potential's lowest adsorbed complexes reacted as DFT relaxed it, by this step or another, so there may be a way with no barrier, or a deeper well before the saddle.", "This path's product lies 1.0 eV above the lowest that was found in r²SCAN+rVV10, so the rise to it is this path's alone, and the step's may be far lower."]}, "run_times": ["search for the step's paths with the learned potential PET-MAD and D3(BJ) (139 atoms): 9,707 s on 16 vCPUs (AMD EPYC).", "first guesses at the step's saddles with the learned potential PET-MAD and D3(BJ) (139 atoms): 721 s on 16 vCPUs (AMD EPYC).", "searches for saddles and their ends with a learned potential, and not DFT, 3 runs (139 atoms): 44 to 351 s each on one shared H100.", "turning groups about their bonds, with no energies: 5 s on 4 vCPUs (AMD EPYC).", "relaxations with a learned potential, and not DFT, 2 runs (129 to 139 atoms): 51 to 57 s each on one shared H100.", "checks of the proposed structures with the learned potential PET-MAD and D3(BJ), 2 runs (139 atoms): 100 to 777 s each on 8 vCPUs (AMD EPYC).", "r²SCAN+rVV10 relaxation in VASP, with the learned potential PET-MAD choosing the steps, 12 runs (102 to 139 atoms): 471 to 8,954 s each on 32 vCPUs (AMD EPYC, Intel Xeon).", "r²SCAN+rVV10 single point in VASP, after a rough start in RPBE, 15 runs (102 to 139 atoms): 336 to 689 s each on 32 vCPUs (AMD EPYC, Intel Xeon).", "r²SCAN+rVV10 relaxation of a molecule in VASP, with the learned potential PET-MAD choosing the steps, 5 runs (10 to 37 atoms): 151 to 5,368 s each on 8 vCPUs (AMD EPYC).", "r²SCAN+rVV10 single point of a molecule in VASP, after a rough start in RPBE, 3 runs (10 to 37 atoms): 143 to 331 s each on 8 vCPUs (AMD EPYC).", "r²SCAN+rVV10 search for saddles and their ends in VASP, with the learned potential PET-MAD choosing the steps, 2 runs (139 atoms): 4,042 to 86,595 s each on 32 vCPUs (AMD EPYC, Intel Xeon).", "search for the lowest product with the learned potential PET-MAD and D3(BJ) (139 atoms): 876 s on 16 vCPUs (AMD EPYC).", "relaxations with the learned potential PET-MAD and D3(BJ) (129 atoms): 266 s on 16 vCPUs (AMD EPYC).", "rev-vdW-DF2 single point in VASP, after a rough start in RPBE, 7 runs (102 to 139 atoms): 433 to 1,449 s each on 16 vCPUs (AMD EPYC, Intel Xeon).", "RPBE single point in VASP, after a rough start in RPBE, 7 runs (102 to 139 atoms): 345 to 1,475 s each on 16 vCPUs (AMD EPYC, Intel Xeon).", "HSE06-D3(BJ) single point in VASP, after a rough start in RPBE, 7 runs (102 to 139 atoms): 1,137 to 2,110 s each on 32 vCPUs (AMD EPYC, Intel Xeon).", "rev-vdW-DF2 single point of a molecule in VASP, after a rough start in RPBE, 2 runs (10 to 37 atoms): 65 to 6,854 s each on 8 vCPUs (AMD EPYC, Intel Xeon).", "RPBE single point of a molecule in VASP, after a rough start in RPBE, 2 runs (10 to 37 atoms): 23 to 2,808 s each on 8 vCPUs (AMD EPYC, Intel Xeon).", "HSE06-D3(BJ) single point of a molecule in VASP, after a rough start in RPBE, 2 runs (10 to 37 atoms): 37 to 246 s each on 8 vCPUs (AMD EPYC).", "r²SCAN+rVV10 force constants by finite differences in VASP, 6 runs (102 to 139 atoms): 4,158 to 18,291 s each on 32 vCPUs (AMD EPYC, Intel Xeon).", "r²SCAN+rVV10 force constants by finite differences in VASP, 2 runs (10 to 37 atoms): 1,671 to 13,194 s each on 8 vCPUs (AMD EPYC, Intel Xeon)."]}